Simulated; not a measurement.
{"formula": "YAlSn2", "space_group": "P4/mmm", "property": "optical response and colour of a metal", "method": {"name": "r²SCAN", "program": "dft", "known_error": "In our tests on 21 metals, its reflectance near 633 nm missed the measured one by 4 percentage points in the median, but by 19 to 28 in copper, TiN and AuAl₂, and in an earlier test by 38 in VN."}, "notes": ["The spectrum is that of independent particles, without local fields or spin–orbit coupling. The free electrons' damping isn't calculated, but taken as 0.1 eV. The transitions between bands are smeared by 0.1 eV, and their lifetimes, which would smooth peaks and dips, are left out.", "A reflectance is a flat surface's at normal incidence, and the colour is that of its mirror reflection in daylight. They and ε are means over polarisations. The film is free-standing and has that mean ε, and the sunlight is AM1.5G. The sphere is far smaller than the wavelength, and a value for a range is a mean over photon energy.", "The lowest plasmon is taken as the first energy at which ε₁ rises through zero with an ε₂ under 2, or under 5 if that zero is sharp. The strongest peak of energy loss can lie far higher. Over 8 eV ε₁ often grazes zero, so the plasmon can be many eV wide, and another zero could have counted. Its energy hasn't been tested against measurement."], "values": {"unscreened_plasma_energy_of_free_electrons_eV": 7.07, "least_unscreened_plasma_energy_over_polarisations_eV": 6.97, "polarisation_of_plasmon_and_onset": "none, as they are those of the mean ε", "lowest_plasmon_eV": 14.17, "interband_onset_eV": null, "reflectance_percent": {"450 nm": 68, "550 nm": 70, "633 nm": 72, "650 nm": 72}, "permittivity_at_633_nm": {"ε1": -16, "ε2": 22}, "interband_ε2": {"0.5 eV": 99, "0.75 eV": 72, "1 eV": 43, "1.25 eV": 32, "1.5 eV": 30, "2 eV": 21, "3 eV": 13, "5 eV": 6.8}, "plasmonic_quality_−ε1/ε2_at_633_nm": 0.74, "colour_CIELAB": {"L*": 87, "a*": 1, "b*": 1, "C*": 2}, "sunlight_absorbed_by_an_opaque_piece_percent": 25, "daylight_through_a_10_nm_film_percent": 18, "width_of_hyperbolic_range_eV": 0.0, "absorption_of_a_small_sphere_in_water_um2_per_um3": {"400 to 700 nm": 12, "700 to 1350 nm": 2.9}, "mean_interband_ε2_from_800_to_2500_nm": 52}, "structure": {"cell": {"a": 4.607, "c": 4.46}, "sites": [["Y", "1a", 0, 0, 0], ["Al", "1c", 0.5, 0.5, 0], ["Sn", "2e", 0, 0.5, 0.5]], "relaxed_in": "r²SCAN", "starting_structure": "a calculated one from the Alexandria database"}, "ground_state": {"method": "r²SCAN", "program": "dft", "energy_above_hull_meV_per_atom": 101, "magnetic_order": "none"}, "notes_on_the_results": {"notes": ["The free electrons' plasma energy is 7.07 eV (7.1 across c and 7.0 along c). With the transitions between bands, the lowest plasmon lies at 14.17 eV, where the mean ε₁ rises through zero and ε₂, with the free electrons' part, is 0.14.", "The mean ε₂ of the transitions between bands is already over 1 at 0.3 eV, the lowest energy that is looked at, so no onset is given. A clear window, in which it stays under 1 just above the plasmon, is looked for only where the plasmon lies under 5 eV.", "At 633 nm, by axis, ε is −21 + 20i across c and −6.1 + 25i along c. Depending on the polarisation, it reflects 77% across c and 62% along c, a contrast of 14 points by the unrounded values.", "The absorption of a small sphere of it in water has no strong, clear peak between 0.5 and 5 eV, but rises to 67 μm² per μm³ by 5 eV. The sphere's plasmon needs ε₁ near −3.5 and a small ε₂."]}, "run_times": {"this_property": ["r²SCAN single point with independent-particle optics (4 atoms, 600 k-points, 150-point k-mesh for the optics, 56 bands, k·p interpolation between the k-points): 48 s on 4 vCPUs (Intel Xeon)."]}}